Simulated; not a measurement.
{"formula": "Rb6HCl2F3", "space_group": "C2/m", "property": "orbital make-up of the electronic states", "method": {"name": "r²SCAN+rVV10, with Löwdin's projections of the states", "program": "our DFT code", "known_error": "In our tests on 61 crystals, our DFT code and VASP agreed within 0.05 eV on a centre and 1 point on a share nine times in ten, but another choice of orbitals often changes a share by 10 to 60% of itself, and typically moves a centre by 0.1 eV, or by 0.3 for an early metal's d and 0.7 for a metal's p."}, "notes": ["Our DFT code projects the states on free atoms' orbitals, made orthogonal by Löwdin's method, and our own script averages over energy, so counts and shares are approximate.", "A shell's centre is the mean energy of the middle 80% of its filled states, over all its element's atoms, and its marks are the means around their 10% and 90% points. Its count includes its share of the bonds, so a formally empty shell has one too.", "What a shell has below the lowest energy that is counted, as in the 2s bands of N, O and F, is left out, so its count can be short.", "Energies are from the valence-band top, and states are counted down to −12 eV, or −17 for Rb 4p. A shell may have gaps between its marks, so its centre is a mean and needn't be a level. Weight in a distant band can pull a mark far out, and the centre too.", "The shares of the highest filled and the lowest empty state are means over any states that are degenerate with them. Those within 0.3 eV can differ, since a flatter band nearby can outweigh that state.", "These states are calculated without spin–orbit coupling, which would split Rb 4p.", "The remaining notes are on the crystal's structure and ground state.", "The gap in r²SCAN+rVV10 is typically 20 to 30% too narrow, by our tests."], "caution": "Some of these results are doubtful; see the notes after them.", "values": {"filled_shells": {"Rb 4p": {"electrons_per_atom": 6.0, "centre_eV": -10.27, "lower_mark_eV": -10.6, "upper_mark_eV": -10.0}, "H 1s": {"electrons_per_atom": 1.6, "centre_eV": -0.16, "lower_mark_eV": -0.3, "upper_mark_eV": 0.0}, "Cl 3p": {"electrons_per_atom": 5.8, "centre_eV": -2.44, "lower_mark_eV": -2.8, "upper_mark_eV": -2.2}, "F 2p": {"electrons_per_atom": 5.8, "centre_eV": -3.14, "lower_mark_eV": -3.3, "upper_mark_eV": -2.9}}, "shares_within_0.3_eV_of_the_valence_band_top_percent": {"H 1s": 80, "Cl 3p": 1, "F 2p": 1, "the rest": 18}, "shares_within_0.3_eV_of_the_conduction_band_bottom_percent": {"H 1s": 4, "Cl 3p": 2, "F 2p": 1, "the rest": 94}, "shares_of_the_highest_filled_state_percent": {"H 1s": 89, "the rest": 10}, "shares_of_the_lowest_empty_state_percent": {"H 1s": 12, "the rest": 88}}, "structure": {"cell": {"a": 18.465, "b": 4.204, "c": 8.49, "beta": 103.86}, "sites": [["Rb", "4i", 0.1557, 0, 0.6085], ["Rb", "4i", 0.1708, 0, 0.0576], ["Rb", "4i", 0.4917, 0, 0.2545], ["H", "2a", 0, 0, 0], ["Cl", "4i", 0.3326, 0, 0.6656], ["F", "2c", 0, 0, 0.5], ["F", "4i", 0.3336, 0, 0.1627]], "relaxed_in": "r²SCAN+rVV10", "starting_structure": "a calculated one from the Alexandria database"}, "ground_state": {"method": "r²SCAN+rVV10", "program": "our DFT code", "energy_above_hull_meV_per_atom": 33, "magnetic_order": "none"}, "notes_on_the_results": {"notes": ["The highest energy at which Rb 4p holds most of the states is −9.92 eV, and the next band begins 6.50 eV above that.", "The rest of the states lies in shells that aren't named, such as most elements' outer s, or in no orbital, as between the atoms. At the conduction-band bottom it is so large that the named shells are a poor description. Most metals' empty p shells aren't projected on, so their neighbours' counts and shares take in part of that weight."]}, "run_times": {"this_property": ["Our DFT code, r²SCAN+rVV10 single point with density of states (12 atoms, 108 k-points, 1,372-point k-mesh for the density of states): 81 s on 16 vCPUs (Intel Xeon)."]}}